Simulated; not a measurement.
{"formula": "BiOCl", "space_group": "P4/nmm", "property": "the electronic and static permittivities, Born charges and optical vibrations at Γ", "method": {"name": "the dielectric response, starting from the crystal as relaxed in r²SCANh", "program": "our DFT code", "run_in": "r²SCANh", "as_run": ["Our DFT code calculated the response to a field and the vibrations at Γ by perturbation theory in r²SCANh, for the relaxed crystal."], "by_quantity": ["birefringence: r²SCANh, of the electrons alone, at long wavelengths; in size", "refractive index: r²SCANh, of the electrons alone, at long wavelengths"], "in_general": "Perturbation theory gives the electronic permittivity and, except in most magnets, the Born charges. Where it can't take the ground state's functional, another stands in. Harmonic vibrations give the ions' part. Against measurements, r²SCAN's electronic permittivity was typically 5% off (HSE06's 2%), at worst 31% high or 66% low, and the top frequency 3%. Across 120 crystals, r²SCAN's static permittivity was typically 4% off below 20, and 21% above. Our DFT code gives the electrons' response and force constants. A repeat uses VASP. Our own scripts take slopes where runs give only forces or Berry phases, impose symmetry and sum rules, find the modes, and apply Gonze and Lee's formulas."}, "notes": ["Our DFT code calculated the response to a field and the vibrations at Γ by perturbation theory in r²SCANh, for the relaxed crystal."], "structure": {"origin_choice": 2, "cell": {"a": 3.882, "c": 7.58}, "sites": [["Bi", "2c", 0.25, 0.25, 0.1649], ["O", "2a", 0.75, 0.25, 0], ["Cl", "2c", 0.25, 0.25, 0.6563]], "relaxed_in": "r²SCANh", "starting_structure": "a measured one from the Crystallography Open Database"}, "values": {"electronic_permittivity": 5.2, "static_permittivity": 51.5, "refractive_index": 2.281, "birefringence": 0.316, "lowest_optical_vibration_at_Γ_in_cm⁻¹": 66, "highest_vibration_at_Γ_without_the_longitudinal_shift_in_cm⁻¹": 498, "highest_vibration_at_Γ_with_the_longitudinal_shift_in_cm⁻¹": 552}, "notes_on_the_results": {"notes": ["Electronic permittivity ε∞, with the ions held: 5.67 in the plane of a and b and 4.27 along c, with a mean of 5.20. Well below the gap and above the vibrations, the mean gives a refractive index of 2.281, and the birefringence is 0.316, with the lower index for a field along c.", "Born charges in e, as means over directions: Bi +4.73 (principal values +3.31, +5.44 and +5.44), O −2.92 (principal values −3.37, −3.37 and −2.02), Cl −1.82 (principal values −2.08, −2.08 and −1.29).", "Static permittivity, with the ions free and the cell held: 72.4 in the plane of a and b and 9.73 along c, with a mean of 51.5. Of the 46.3 that the ions add to the mean, 40.5 comes from the vibration at 76 cm⁻¹ (kinetic energy 78% Cl and 18% Bi) and 3.95 from that at 286 cm⁻¹ (90% O). The polar vibrations' mean frequency, weighted by what each adds and taken over inverse squares, is 81 cm⁻¹.", "Optical vibrations at Γ, without the longitudinal shift, in cm⁻¹: 66 (×2), 76* (×2), 135*, 136 (×2), 146, 200, 286* (×2), 405, 453 (×2), 498*. Those marked * are infrared-active. The lowest one's kinetic energy is 99% Bi, and the highest one's 94% O. With the field that a long polar wave brings, the highest frequency in any direction is 552 cm⁻¹."]}, "run_times": {"this_calculation": ["Our DFT code, r²SCANh DFPT Γ-point phonons with their ground state (6 atoms, 72 k-points): 3.5 min on 16 vCPUs (AMD EPYC).", "Our DFT code, r²SCANh single point (6 atoms, 32 k-points): 12 s on 16 vCPUs (AMD EPYC).", "Our DFT code, r²SCANh DFPT permittivity and Born charges with their ground state, 2 runs (6 atoms): 42 s (32 k-points) and 72 s (108 k-points) on 16 vCPUs.", "Together these used 89 vCPU-minutes."]}}